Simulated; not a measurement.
{"fragment": "BF2", "formula": "BF2", "face": "Mo(321)", "about": "Part of a network of reactions for the thermal atomic layer deposition of Mo on itself. The slab was cut from the crystal at rev-vdW-DF2's lattice (a = 3.149 Å), and is 8.2 Å thick, with its lowest 45% of atoms held. It has narrow (110) terraces, between close-packed steps. In rev-vdW-DF2's tests of this slab with Cl, CO and an adatom, a finer k-mesh than the energies' moved an energy of adsorption by up to 0.02 eV (0.9%), a wider cell (where the site was the same) by 0.010 eV (0.5%), and more held layers by 0.007 eV (0.4%), where the percentages are of those energies' mean size.", "method": "Plane-wave PAW DFT. rev-vdW-DF2 made the structures and vibrations, from starts that learned potentials proposed, and r²SCAN+rVV10, optB88-vdW and RPBE are single points on those structures. optB88-vdW is close kin to rev-vdW-DF2, so their agreement shows little, and RPBE has no dispersion, so it binds large fragments too weakly. A star marks what is adsorbed. Each fragment is alone in its cell on a clean face, where a film that grows is crowded and rough. Energies are electronic, with no zero-point energy unless they say so. The slab is Mo66, with its lowest 30 atoms held, in a cell of 1.11 nm² by 25 Å, with a dipole correction. Its k-mesh is 2×2 shifted for structures and 3×3 for energies, which are extrapolated from a Gaussian smearing of 0.2 eV. Each energy had a search for lower electronic states. rev-vdW-DF2's also tested for a magnet, and the other methods have spin only where it found one. Free molecules and solids were relaxed in rev-vdW-DF2 too, in cells and meshes of their own, and each method has one cutoff for them and the slab. Atoms count as bonded within 1.22 times the sum of their covalent radii plus 0.1 Å, and hollows of different stacking aren't told apart. Wavenumbers are with the slab held still, so by the reduced mass the stretch of a bond to one of its atoms is too low, by up to about half where that atom is much the lighter.", "search": "The learned potential PET-MAD relaxed 112 starts, which were made by docking it at random sites. It then tried 64 changes to the lowest. Another learned potential relaxed 144 more starts. DFT relaxed 5 of the proposed structures.", "known_errors": ["Against 9 binding energies of H, O and small molecules on Ru, Rh and Ir, derived from measurements, the mean absolute error was 0.33 eV (29% of the mean size) in rev-vdW-DF2, 0.49 (43%) in r²SCAN+rVV10, 0.33 (29%) in optB88-vdW and 0.29 (25%) in RPBE. In rev-vdW-DF2, all of them were too strong. RPBE's error is mostly that of NH₃ and two alkanes, which it binds too weakly or not at all. In rev-vdW-DF2, 7 differences between them of over 0.2 eV (0.61 on average) were 25% off, and 100% had the right sign. So rev-vdW-DF2 missed our pass mark (0.2 eV and 25%, with differences under 50% off and 85% right in sign). Trends between faces are barely tested. No measured case had a halogen, a precursor or a large ligand, or was on Mo or a compound.", "A random 75 early fragments were searched again, about three times as hard and from another seed. In rev-vdW-DF2 that found a state over 0.1 eV lower (3% of a mean formation energy) in 6 of them, by at most 0.8 eV. The larger ones among them had had about 50 to 65 starts on PET-MAD, where later ones have 112."], "first_starts_that_became_something_else_on_PET-MAD": {"BF* + F*": 1}, "formation_energy_eV": {"reaction": "2 HF(g) + BH3(g) → BF2* + 2.5 H2(g)", "rev-vdW-DF2": -3.55, "r²SCAN+rVV10": -3.76, "optB88-vdW": -3.57, "RPBE": -2.77, "range": "0.99 eV, 29% of their mean size (0.21 eV without RPBE)", "signs": "agree"}, "in_rev-vdW-DF2": {"bonded": "B to 3 Mo; F to 1 Mo", "bonds_to_the_slab_Å": {"B2–Mo(s)": [2.28, 2.74, 2.77], "F3–Mo(s)": [2.48]}, "own_bonds_Å": {"F1–B2": 1.38, "B2–F3": 1.42}, "bader_charge_e": -0.66, "bader_charges_e": {"F1": -0.86, "B2": 1.07, "F3": -0.86}, "work_function_eV": {"clean": 4.45, "with_it": 4.6}, "d_band_centre_of_the_bonded_atoms_when_clean_eV": -0.18, "largest_move_of_a_slab_atom_Å": 0.08, "wavenumbers_cm-1": "63 76 86 184 225 331 505 883 1004", "poses_and_their_eV_above_it_on_the_structures_mesh": [["B to 3 Mo; F to 1 Mo", 0.0], ["F to 1 Mo (×2); B to 3 Mo", 0.09], ["B to 3 Mo; F to 1 Mo", 0.12], ["B to 2 Mo; F to 1 Mo", 0.14]], "structure_Å": "F1 0.00 0.00 1.62; B2 0.12 -1.12 0.81; F3 0.46 -2.21 1.64; Mo(s) -0.29 -1.30 -1.42; Mo(s) 0.65 1.12 -0.68; Mo(s) -2.35 -2.07 -0.01; Mo(s) -0.26 -3.96 0.03"}, "run_times": ["a search for a fragment's poses with the learned potential PET-MAD (69 atoms): 238 s on 16 vCPUs (AMD EPYC).", "relaxations with a learned potential, and not DFT (69 atoms): 17 s on one shared H100.", "rev-vdW-DF2 relaxation of a slab, 6 runs (66 to 69 atoms): 29 to 438 s each on 16 vCPUs (AMD EPYC, Intel Xeon).", "rev-vdW-DF2 single point on a slab, with a search for lower electronic states, 3 runs (66 to 69 atoms): 16 to 351 s each on 16 vCPUs (AMD EPYC).", "r²SCAN+rVV10 single point on a slab, with a search for lower electronic states, 2 runs (66 to 69 atoms): 117 to 190 s each on 16 vCPUs (AMD EPYC).", "optB88-vdW single point on a slab, with a search for lower electronic states, 2 runs (66 to 69 atoms): 36 to 46 s each on 16 vCPUs (AMD EPYC).", "RPBE single point on a slab, with a search for lower electronic states, 2 runs (66 to 69 atoms): 34 to 44 s each on 16 vCPUs (AMD EPYC).", "rev-vdW-DF2 force constants of an adsorbate by finite differences in the DFT code (69 atoms): 237 s on 16 vCPUs (AMD EPYC)."]}